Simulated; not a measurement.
{"formula": "BiInS3", "space_group": "P2_1/m", "property": "point defect", "of": {"defect": "N on S's site", "site": ["S", "2e", 0.748, 0.25, 0.4799]}, "method": {"name": "r²SCAN+rVV10 supercell at one k-point, searched from several starting structures in PBEsol, corrected for its size, and set against HSE06's band edges", "program": "VASP 6.6.1, with our DFT code for the band edges and the permittivity, and pydefect 0.10.1 for the correction", "known_error": "Twenty-four acceptors' levels were 0.26 eV from measured ones on average, and mostly too deep; formation energies were 0.5 eV off for Schottky and Frenkel pairs, nearly all in halides, and a like calculation of neutral oxygen vacancies was 0.8 eV off."}, "notes": ["Charges from +3 to −1 were calculated, in a supercell of 50 atoms whose images lie 10.2 Å apart. There, at one mean-value k-point, away from Γ, VASP relaxed 19 defect structures with PBEsol, and then, with r²SCAN+rVV10, the best at each charge that the defect held. A relaxation stops, often at its first step in the second functional, once it is predicted to gain under 4 meV more in the first or 8 meV in the second, and that gain is counted. One that runs out of steps may have up to 50 meV left. The size correction (after Kumagai and Oba) uses a static permittivity of 14 to 48 by axis. Of three sites it is on the one that is lowest at a charge of −1, by 0.27 and 0.35 eV in PBEsol. Its other charges were started only there, and on another site its levels may differ.", "N₂ is taken as no richer than at 1000 K and 1 bar, and all else is at 0 K.", "Only the nearest neighbours are listed, so longer bonds may be left out.", "The remaining notes are on the crystal's structure and ground state.", "Without spin–orbit coupling, the gap in r²SCAN+rVV10 of a compound of Pb, Bi or Po can be far wider than the real one, as it is in PbTe and Bi₂Te₃.", "With spin–orbit coupling a gap in r²SCAN+rVV10 is usually too narrow, so it needn't be nearer the real one than the gap without."], "caution": "Some of these results are doubtful; see the notes after them.", "values": {"host_band_gap_eV": 1.97, "stable_charges": [3, -1], "transition_levels": [{"charges": "+3/-1", "above_valence_band_eV": 0.53, "below_conduction_band_eV": 1.44}], "formation_energy_with_fermi_level_at_valence_band_top_eV": {"+3": 1.71, "+2": 2.39, "+1": 3.31, "-1": 3.83}, "formation_energy_with_fermi_level_in_mid_gap_eV": 2.85, "growth_for_these_energies": {"favours_the_defect": "most", "chemical_potentials_from_elements_at_0_K_eV": {"N": -1.03, "S": -0.63}, "in_equilibrium_with": ["the phases into which the crystal would decompose, in its place", "N₂ gas at 1000 K and 1 bar", "solid Bi₂S₃ from the Materials Project", "solid Bi₃In₅S₁₂ from the Materials Project", "solid Bi₃In₄S₁₀ from the Materials Project"]}}, "structure": {"cell": {"a": 6.535, "b": 3.887, "c": 9.791, "beta": 92.66}, "sites": [["Bi", "2e", 0.1092, 0.25, 0.3512], ["In", "2e", 0.7436, 0.25, 0.9946], ["S", "2e", 0.0713, 0.25, 0.851], ["S", "2e", 0.4269, 0.25, 0.1474], ["S", "2e", 0.748, 0.25, 0.4799]], "relaxed_in": "r²SCAN+rVV10", "starting_structure": "a calculated one from the Materials Project"}, "ground_state": {"method": "r²SCAN+rVV10", "program": "our DFT code", "energy_above_hull_meV_per_atom": 29, "magnetic_order": "none"}, "notes_on_the_results": {"notes": ["Aligned by the mean electrostatic potential, HSE06's valence-band top lies 0.27 eV below r²SCAN+rVV10's, and its conduction-band bottom 0.12 eV above r²SCAN+rVV10's, whose gap is 1.58 eV with the supercell's settings. These values leave out spin–orbit coupling, which narrows the ground state's gap by 0.50 eV. Unless it is said below, a deep level stays put while those edges move, so its depth changes by that edge's shift.", "The level (+3/−1) takes more than one electron at once (negative U), and there the charge +2 lies 0.15 eV higher, +1 lies 0.54 eV higher and 0 lies 0.42 eV higher with its hole self-trapped (and its self-interaction taken out).", "At a charge of −1, it has 3 Bi at 2.21 Å, where S had 3 Bi at 2.69 to 2.73 Å, and lies 0.6 Å off the site. At a charge of +3, it has 1 S at 1.57 Å and 2 Bi at 2.43 to 2.52 Å, where S had 3 Bi at 2.69 to 2.73 Å (of which 1 Bi is now 3.11 Å away), and lies 0.4 Å off the site, and one S atom has moved 2.9 Å towards the defect's site, and two S have formed a bond of 2.49 Å.", "These energies put the crystal 23 meV per atom above its competing phases of other formulas, which is within the functional's error, so it is taken as level with them, which narrows the chemical potentials' range or fixes them.", "These further numbers aren't settled. The distortion that traps the hole costs 0.41 eV, so that its light would peak at 1.44 eV.", "With the Fermi level at the valence-band top, the formation energy is 3.72 eV at a charge of 0. By these runs that charge is never stable.", "The remaining notes are on the crystal's structure and ground state.", "The crystal lies 29 meV per atom above another structure of this formula, one built by analogy with a form of InSbS₃, in space group Pnma."]}, "run_times": {"this_property": ["Our DFT code, r²SCAN single point, 2 runs (10 atoms): 7 s (36 k-points) and 39 s (150 k-points) on 4 vCPUs.", "Our DFT code, r²SCAN single point with band energies (10 atoms, 36 k-points, bands at 102 k-points): 7 s on 16 vCPUs (Intel Xeon).", "Our DFT code, r²SCAN single point with band energies, 4 runs (10 atoms): from 8 s (72 k-points, bands at 4 k-points) to 15 s (36 k-points, bands at 46 k-points) on 4 vCPUs (Intel Xeon), summing to 48 s.", "Our DFT code, HSE06 single point with band energies (10 atoms, 36 k-points, bands at 5 k-points): 73 s on 16 vCPUs (AMD EPYC).", "Our DFT code, r²SCAN DFPT Γ-point phonons, permittivity and Born charges with their ground state (10 atoms, 60 k-points, further k-points of its own for the field's response): 84 s on 4 vCPUs (AMD EPYC 9R45).", "pydefect, finite-size charge corrections, 24 runs: 2 to 4 s each on 4 vCPUs, summing to 64 s.", "Its runs, timed or not, include those on the perfect crystal, and any on an element, but not those behind its hull of competing phases."]}}